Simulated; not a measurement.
{"formula": "Sr2Ir3PtSb4", "space_group": "P-4m2", "property": "electric field gradients and quadrupole couplings", "method": {"name": "r²SCAN", "program": "dft", "known_error": "These runs use's own PAW data, which differ from the ground state's."}, "notes": ["The gradients are for atoms at rest. Vzz is the tensor's principal value of largest size. A coupling is the size of eQVzz/h, for the isotope's tabulated quadrupole moment Q (Stone, IAEA, INDC(NDS)-0833, 2021). A site's number counts its element's sites in the structure's order.", "Spin–orbit coupling is left out, which can move the gradients at and beside Ir, Pt and Sb. In our tests it moved some heavy elements' by next to nothing, and Bi's in Bi₂Se₃ by over half.", "We haven't compared a gradient at Pt with measurement, so the known error doesn't cover it."], "caution": "Some of these results are doubtful; see the notes after them.", "structure": {"cell": {"a": 4.661, "c": 10.35}, "sites": [["Sr", "2g", 0, 0.5, 0.2489], ["Ir", "1a", 0, 0, 0], ["Ir", "2g", 0, 0.5, 0.6194], ["Pt", "1b", 0.5, 0.5, 0], ["Sb", "1c", 0.5, 0.5, 0.5], ["Sb", "1d", 0, 0, 0.5], ["Sb", "2g", 0, 0.5, 0.8716]], "relaxed_in": "r²SCAN", "starting_structure": "a calculated one from the Alexandria database"}, "values": {"sites": {"Sr": {"Vzz_1e21_V_per_m2": 0.79, "asymmetry": 0.95, "isotope": "87Sr", "quadrupole_coupling_size_MHz": 5.79, "highest_NQR_line_MHz": 0.89}, "Ir1": {"Vzz_1e21_V_per_m2": 0.32, "asymmetry": 0.0, "Vzz_axis": "along c", "isotope": "191Ir", "quadrupole_coupling_size_MHz": 6.32, "highest_NQR_line_MHz": 3.16}, "Ir2": {"Vzz_1e21_V_per_m2": -5.23, "asymmetry": 0.17, "Vzz_axis": "along c (towards a neighbouring Sb)", "isotope": "191Ir", "quadrupole_coupling_size_MHz": 103, "highest_NQR_line_MHz": 51.9}, "Pt": {"Vzz_1e21_V_per_m2": 7.11, "asymmetry": 0.0}, "Sb1": {"Vzz_1e21_V_per_m2": -13.2, "asymmetry": 0.0, "isotope": "121Sb", "quadrupole_coupling_size_MHz": 173, "highest_NQR_line_MHz": 51.8}, "Sb2": {"Vzz_1e21_V_per_m2": -13.6, "asymmetry": 0.0, "isotope": "121Sb", "quadrupole_coupling_size_MHz": 178, "highest_NQR_line_MHz": 53.4}, "Sb3": {"Vzz_1e21_V_per_m2": 5.9, "asymmetry": 0.36, "isotope": "121Sb", "quadrupole_coupling_size_MHz": 77.5, "highest_NQR_line_MHz": 22.7}}}, "ground_state": {"method": "r²SCAN", "program": "dft", "energy_above_hull_meV_per_atom": 54, "magnetic_order": "none"}, "notes_on_the_results": {"notes": ["At Ir1, a coarser mesh of k-points changes the gradient by 16%.", "By Löwdin's projections in the DFT code, Ir1's d orbitals hold 8.30 electrons, and dxy + dx²−y² − (dxz + dyz)/2 − dz² is −0.11, with z along the axis of Vzz; Ir2's d orbitals hold 8.26 electrons, and dxy + dx²−y² − (dxz + dyz)/2 − dz² is −0.15, with z along the axis of Vzz. These counts move charge from anions to cations, so they compare only between sites with like neighbours, and to about 0.03 electron. A positive imbalance makes Vzz more positive, but uneven p orbitals, which aren't counted, often outweigh it.", "The gradient at Pt is what is left of large parts that cancel.", "The gradient at Ir1 and Ir2 is less sure than the known error says.", "At Sr, Pt, Sb1, Sb2 and Sb3, a coarser mesh of k-points may change the gradient by up to a quarter, or by 0.04 × 10²¹ V/m² where it is small.", "Where the asymmetry is near 1, Vzz's sign and axis say little."]}, "run_times": {"this_property": ["r²SCAN single point with electric field gradients (10 atoms, 1,800 k-points): 2.1 min on 4 vCPUs (Intel Xeon).", "r²SCAN single point with electric field gradients on a coarser k-mesh as a check (10 atoms, 800 k-points): 89 s on 4 vCPUs (Intel Xeon).", "r²SCAN single point (10 atoms, 384 k-points): 49 s on 4 vCPUs (AMD EPYC).", "Together these used 18 vCPU-minutes."]}}